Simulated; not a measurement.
{"formula": "Ca3Ta2O8", "space_group": "I4_1/a", "property": "band gap", "method": {"name": "HSE06, without phonons or spin–orbit coupling, but for the values that name the coupling", "program": "dft"}, "notes": ["The change that spin–orbit coupling makes to the gap is from HSE06 made self-consistent with it.", "Coordinates of k are in the reciprocal axes of the conventional cell."], "caution": "The crystal's structure or ground state is in some doubt; see the notes after the results.", "structure": {"origin_choice": 2, "cell": {"a": 11.668, "c": 10.036}, "sites": [["Ca", "4a", 0, 0.25, 0.125], ["Ca", "4b", 0, 0.25, 0.625], ["Ca", "16f", 0.128, 0.0488, 0.4001], ["Ta", "16f", 0.0806, 0.0565, 0.8742], ["O", "16f", 0.0397, 0.4019, 0.0099], ["O", "16f", 0.0393, 0.4375, 0.7452], ["O", "16f", 0.0546, 0.3869, 0.4437], ["O", "16f", 0.187, 0.4616, 0.2295]], "relaxed_in": "r²SCAN", "starting_structure": "a calculated one from the Materials Project"}, "values": {"band_gap_eV": 5.86, "gap_type": "indirect, but nearly direct", "valence_top_at": "Γ", "conduction_bottom_at": "zone-boundary point k = (1, 0, 0)", "least_direct_gap_eV": 5.87, "least_direct_gap_at": "Γ", "band_gap_with_spin_orbit_eV": 5.83, "least_direct_gap_with_spin_orbit_eV": 5.86}, "ground_state": {"method": "r²SCAN", "program": "dft", "energy_above_hull_meV_per_atom": 25, "band_gap_eV": 4.75, "band_gap_with_spin_orbit_eV": 4.71, "magnetic_order": "none"}, "notes_on_the_results": {"notes": ["The remaining notes are on the crystal's structure and ground state.", "Learned potentials relaxed some other structures of this formula and put them higher, and DFT didn't calculate them, so one may still be lower."], "on_the_method": {"known_error": "In our tests on 35 oxides of early transition metals to which it gave over 4 eV, HSE06's gap was always wider than the measured one, mostly an edge of absorption, by 1.0 eV on average."}}, "run_times": {"this_property": ["HSE06 single point with band energies, 2 runs (52 atoms, 2×2×2 k-mesh): 48 s (bands at 3 k-points) and 87 s (bands at 1 k-point) on 16 vCPUs.", "HSE06+SOC single point with band energies (52 atoms, 2×2×2 k-mesh, bands at 1 k-point): 2.5 min on 32 vCPUs (AMD EPYC).", "Together these used 1.9 vCPU-hours."]}}